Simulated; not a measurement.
{"molecule": "B(OiPr)3", "what": "How triisopropoxyborane ionises, takes up an electron and breaks into ions, in the gas", "formula": "C9H21BO3", "ligands": {"OiPr": "isopropoxo"}, "about": "Each species is calculated as one molecule in vacuum, in its lowest form found. Molecules are chosen to fill series, and some have never been made.", "series": ["The ions of M(OiPr)3, in the gas", "The ions of BX3, in the gas", "The ions of BH₃₋ₙ(OiPr)ₙ, in the gas", "The ions of BMe₃₋ₙ(OiPr)ₙ, in the gas", "The ions of BCl₃₋ₙ(OiPr)ₙ, in the gas", "The ions of B(OiPr)ₙ, in the gas", "Ions by the loss of OiPr from M(OiPr)3, in the gas", "Ions by the loss of X from BX3, in the gas", "Ions by the loss of OiPr from B(OiPr)ₙ, in the gas"], "method": {"program": "PySCF 2.15.1, with density fitting. Our own code converges most of its orbitals, by direct minimisation, moves the atoms, and does some of its sums in a faster order.", "structures": "Relaxed in ωB97X-D3(BJ) and def2-TZVP (def2-SVP on C and H past 12 atoms), with core potentials beyond Kr, and with diffuse s and p functions for an anion. Differences of its forces gave the harmonic vibrations. Hirshfeld's charges and spins rest on spherical, spin-restricted Hartree–Fock atoms in their ground configurations, with fractional fillings.", "search": "A neutral's shapes, conformers and spins were searched with the learned potential OrbMol-v2, and then with DFT. Each ion was relaxed in its likely spins, first in def2-SVP, from the neutral's structure, from forms that the potential proposed and, with up to 8 atoms, from stretched and bent ones. It's the lowest form that any start reached, even if its bonds changed. Other isomers weren't searched for, and may lie lower.", "energies": "Differences of single points on those structures, with all electrons and scalar relativity (X2C), in x2c-TZVPPall with diffuse s, p and d functions (on H, x2c-TZVPall with a diffuse s). Each electronic state is the lowest found in ωB97X-D3(BJ), and the other methods start from it. Open shells are unrestricted, and so is a singlet where that was found to lower it. The main method is ωB97M-V, whose VV10 term is added after convergence, and B2GP-PLYP is a double hybrid. Each species has the spin that is lowest in ωB97M-V, unless all three other functionals put another lower. PBE0, and r²SCAN more so, tend to spread a hole or an extra electron too widely, which makes such ions too stable. An anion counts only if it holds its electron, in ωB97M-V and at its own structure, since the energy of one that doesn't depends on the basis.", "shared_terms": "Every method's value includes the same spin–orbit shift, from two-component X2C with Boettger's screening, in a split-valence basis, with 30% exact and 70% non-collinear Slater exchange, whose spin part is scaled where a transition metal's spin would otherwise change. In tests that scaling itself lowered a state by up to 0.14 eV (2% of an ionisation energy), and which states had it isn't recorded. The shift can also miss much of a degenerate level's lowering, which matters most in small radicals of heavy metals. Adiabatic values and thresholds are for 0 K, with the same unscaled zero-point energies. Vertical ones have none. An affinity is positive where the anion lies below the neutral.", "neutrals_whose_search_was_refined_in_PBE0-D3(BJ)_in_dft": ["B(OiPr)3", "B(OiPr)2", "OiPr"]}, "checks_against_measurements": ["On 58 measured vertical ionisation energies of main-group molecules (all closed-shell, and mostly halides, hydrides and organics), ωB97M-V is off by a mean of 0.14 eV (1.3%), which passes the limit of 3% that was set beforehand, as do its trends. It had no case like this one, so this counts as unchecked.", "On 34 measured adiabatic ionisation energies of main-group molecules (mostly small hydrides, halides and alkyls, and none of Ga, In, Sn or Zn), ωB97M-V is off by a mean of 0.16 eV (1.6%), which passes the limit of 3% that was set beforehand, as do its trends. It had no case like this one, so this counts as unchecked.", "On 16 measured thresholds of dissociative ionisation (of halomethanes, three hydrides and three carbonyls), ωB97M-V is off by a mean of 0.25 eV (2.1%), which passes the limit of 3% that was set beforehand, as do its trends. It had no case like this one, so this counts as unchecked.", "Vertical affinities and the other thresholds have no check of their own."], "check_of_the_search": "120 of these molecules, of up to 25 atoms, were drawn at random and calculated again from other starts, with twice the search. Of 63 main-group ones, 59 kept their ionisation energies and adiabatic affinity within 0.05 eV (about 0.5% of an ionisation energy), and in 1 a value changed by over 0.2 eV or only one search found the ion. Of 57 with a transition metal, 54 kept their ionisation energies and adiabatic affinity within 0.05 eV (about 0.5% of an ionisation energy), and in none a value changed by over 0.2 eV or only one search found the ion.", "check_in_a_second_code": "Psi4 1.11 repeated ωB97M-V's single points for 56 small molecules drawn at random, from its own first guess and with no search for the electronic state. Of 99 adiabatic ionisation energies and affinities, 88 agree within 0.02 eV (about 0.2% of an ionisation energy, or 1% of an affinity), and 9 differ by over 0.1 eV. In 8 of those Psi4's total energies are the higher, as they would be if it stopped in a higher state. The median difference is 0.3 meV. ", "ionisation": {"vertical_ionisation_energy": {"eV": {"ωB97M-V": 9.95, "PBE0-D3(BJ)": 9.49, "r²SCAN-D4": 9.08, "B2GP-PLYP-D3(BJ)": 9.91}, "agreement": "They agree on its sign, and span 0.87 eV (9% of ωB97M-V's).", "of_which_eV": {"spin–orbit": 0.0}}, "adiabatic_ionisation_energy": {"the_ion_is": "rearranged", "eV": {"ωB97M-V": 8.8, "PBE0-D3(BJ)": 8.6, "r²SCAN-D4": 8.54, "B2GP-PLYP-D3(BJ)": 8.77}, "agreement": "They agree on its sign, and span 0.26 eV (3% of ωB97M-V's).", "of_which_eV": {"zero-point": -0.07, "spin–orbit": 0.0}}, "the_ion's_relaxation_from_the_neutral's_structure_in_ωB97M-V_eV": -1.08, "the_orbital_that_is_emptied_in_ωB97M-V": {"percent_on": {"O 2p": 70, "C 2p": 20, "H 1s": 7}, "rms_radius_Å": 2.1, "without_that_electron_it_is_a": "doublet"}, "notes": ["B(OiPr)3⁺ has 1 stretched or broken C–H bond (2.23 Å) and 1 new O–H contact at a bonding distance (0.98 Å).", "A spectrum is unlikely to show the adiabatic value, since that form is so unlike the neutral, and a barrier may lie between them.", "In the search's def2-SVP, the lowest form with the neutral's bonds is a doublet 0.7 eV higher, which may not be a minimum."]}, "attachment": {"notes": ["At the neutral's structure, B(OiPr)3⁻ isn't bound in these calculations, so no vertical affinity is given.", "No form of B(OiPr)3⁻ was found that holds its electron and lies less than 1 eV above B(OiPr)3, in ωB97X-D3(BJ) and without zero-point energy."]}, "breaking": {"a_threshold_is": "The least energy that an electron has to bring, for two parts at rest in their lowest forms. An ion can appear later than that, since no barrier or rate of breaking is calculated, and attachment happens only at the molecule's resonances, which aren't calculated either. A negative threshold means that the step gives out energy. To break a bond into neutrals or an ion pair, an electron usually has to excite the molecule first, which can take several eV more than the energy given. Only the breaks that are listed were calculated, and another, such as one within a ligand or the loss of H2 or HX, may need less.", "breaks": [{"parts": [{"species": "B(OiPr)2", "name": "diisopropoxoboron", "spins": {"B(OiPr)2": "doublet", "B(OiPr)2⁺": "singlet", "B(OiPr)2⁻": "singlet"}, "in_ωB97M-V_eV": {"adiabatic ionisation energy": 5.36, "adiabatic electron affinity": 0.58}}, {"species": "OiPr", "name": "isopropoxyl radical", "spins": {"OiPr": "doublet", "OiPr⁺": "singlet", "OiPr⁻": "singlet"}, "in_ωB97M-V_eV": {"adiabatic ionisation energy, to OiPr⁺ (rearranged)": 5.56, "adiabatic electron affinity": 1.72}, "notes": ["OiPr⁺ has 1 stretched or broken C–H bond (1.89 Å) and 1 new O–H contact at a bonding distance (0.98 Å).", "In the search's def2-SVP, the lowest form with the neutral's bonds is a triplet 4.2 eV higher, which may not be a minimum."]}], "thresholds": [{"bond dissociation energy at 0 K": "B(OiPr)3 → B(OiPr)2 + OiPr", "eV": {"ωB97M-V": 5.9, "PBE0-D3(BJ)": 5.58, "r²SCAN-D4": 5.49, "B2GP-PLYP-D3(BJ)": 5.83}, "agreement": "They agree on its sign, and span 0.41 eV (7% of ωB97M-V's).", "of_which_eV": {"zero-point": -0.2, "spin–orbit": 0.0}}, {"dissociative ionisation": "e⁻ + B(OiPr)3 → B(OiPr)2⁺ + OiPr + 2 e⁻", "eV": {"ωB97M-V": 11.27, "PBE0-D3(BJ)": 11.15, "r²SCAN-D4": 11.1, "B2GP-PLYP-D3(BJ)": 11.26}, "agreement": "They agree on its sign, and span 0.17 eV (2% of ωB97M-V's).", "of_which_eV": {"zero-point": -0.18, "spin–orbit": 0.0}, "dissociation_energy_of_B(OiPr)3⁺_into_these_in_ωB97M-V_eV": 2.47}, {"dissociative ionisation": "e⁻ + B(OiPr)3 → B(OiPr)2 + OiPr⁺ (rearranged) + 2 e⁻", "eV": {"ωB97M-V": 11.47, "PBE0-D3(BJ)": 11.23, "r²SCAN-D4": 11.17, "B2GP-PLYP-D3(BJ)": 11.42}, "agreement": "They agree on its sign, and span 0.30 eV (3% of ωB97M-V's).", "of_which_eV": {"zero-point": -0.15, "spin–orbit": 0.0}, "dissociation_energy_of_B(OiPr)3⁺_into_these_in_ωB97M-V_eV": 2.67}, {"dissociative attachment": "e⁻ + B(OiPr)3 → B(OiPr)2⁻ + OiPr", "eV": {"ωB97M-V": 5.32, "PBE0-D3(BJ)": 5.24, "r²SCAN-D4": 5.17, "B2GP-PLYP-D3(BJ)": 5.45}, "agreement": "They agree on its sign, and span 0.28 eV (5% of ωB97M-V's).", "of_which_eV": {"zero-point": -0.26, "spin–orbit": 0.0}}, {"dissociative attachment": "e⁻ + B(OiPr)3 → B(OiPr)2 + OiPr⁻", "eV": {"ωB97M-V": 4.18, "PBE0-D3(BJ)": 3.95, "r²SCAN-D4": 3.82, "B2GP-PLYP-D3(BJ)": 4.05}, "agreement": "They agree on its sign, and span 0.36 eV (9% of ωB97M-V's).", "of_which_eV": {"zero-point": -0.25, "spin–orbit": 0.0}}, {"ion pair": "e⁻ + B(OiPr)3 → B(OiPr)2⁺ + OiPr⁻ + e⁻", "eV": {"ωB97M-V": 9.54, "PBE0-D3(BJ)": 9.52, "r²SCAN-D4": 9.43, "B2GP-PLYP-D3(BJ)": 9.48}, "agreement": "They agree on its sign, and span 0.11 eV (1% of ωB97M-V's).", "of_which_eV": {"zero-point": -0.23, "spin–orbit": 0.0}}]}], "notes": ["In ωB97M-V the lowest dissociative ionisation here is e⁻ + B(OiPr)3 → B(OiPr)2⁺ + OiPr + 2 e⁻, at 11.27 eV. It's the lowest in the other methods too.", "In ωB97M-V the lowest dissociative attachment here is e⁻ + B(OiPr)3 → B(OiPr)2 + OiPr⁻, at 4.18 eV. It's the lowest in the other methods too."]}, "structures": [{"species": "B(OiPr)3", "spin": "singlet", "in_ωB97X-D3(BJ)": {"parts": [{"part": "B", "count": 1, "Hirshfeld_charge_e": 0.28}, {"part": "OiPr", "count": 3, "distances_Å": {"B–O": 1.369}, "Hirshfeld_charge_e": -0.09}], "angles_degrees": {"O–B–O": [120]}, "zero_point_energy_eV": 8.277, "atoms_Å": "B 0.000 0.000 0.000; C -0.993 2.901 -0.796; C -1.033 1.578 -1.550; C -2.232 1.468 -2.481; O -1.119 0.494 -0.614; H -1.904 3.020 -0.187; H -0.931 3.747 -1.499; H -0.117 2.939 -0.132; H -0.103 1.467 -2.131; H -2.207 2.266 -3.240; H -2.234 0.495 -2.996; H -3.169 1.559 -1.909; C 2.575 0.721 1.697; C 2.416 0.034 0.347; C 3.585 0.302 -0.589; O 1.231 0.517 -0.302; H 1.709 0.507 2.342; H 3.483 0.366 2.210; H 2.655 1.812 1.563; H 2.311 -1.052 0.506; H 4.525 -0.071 -0.151; H 3.429 -0.198 -1.557; H 3.689 1.383 -0.771; C -1.163 -2.992 1.728; C -1.390 -1.563 1.259; C -2.039 -0.689 2.326; O -0.110 -1.020 0.906; H -0.510 -3.003 2.615; H -2.119 -3.470 1.992; H -0.681 -3.587 0.938; H -2.030 -1.566 0.360; H -1.402 -0.651 3.224; H -2.182 0.335 1.950; H -3.023 -1.093 2.613"}}, {"species": "B(OiPr)3⁺", "spin": "doublet", "⟨S²⟩_in_ωB97M-V": 0.75, "starts_relaxed": {"by the learned potential": 36, "by DFT": 4}, "in_ωB97X-D3(BJ)": {"parts": [{"part": "B", "count": 1, "Hirshfeld_charge_e": 0.34, "Hirshfeld_spin": 0.02}, {"part": "OiPr", "count": 1, "distances_Å": {"B–O": 1.344}, "Hirshfeld_charge_e": 0.27, "Hirshfeld_spin": 0.95}, {"part": "OiPr", "count": 1, "distances_Å": {"B–O": 1.465}, "Hirshfeld_charge_e": 0.34, "Hirshfeld_spin": 0.03}, {"part": "OiPr", "count": 1, "distances_Å": {"B–O": 1.32}, "Hirshfeld_charge_e": 0.05, "Hirshfeld_spin": 0.0}], "angles_degrees": {"O–B–O": [115, 130]}, "zero_point_energy_eV": 8.202, "atoms_Å": "B 0.000 0.000 0.000; C -1.221 3.150 -0.674; C -0.864 1.839 -1.287; C -1.133 1.525 -2.722; O -1.037 0.746 -0.418; H -2.316 3.213 -0.517; H -0.931 3.980 -1.335; H -0.743 3.287 0.308; H 1.268 1.279 -0.975; H -0.839 2.366 -3.366; H -0.605 0.617 -3.053; H -2.215 1.346 -2.875; C 2.839 0.826 1.372; C 2.654 0.034 0.099; C 3.686 0.265 -0.979; O 1.310 0.418 -0.504; H 2.023 0.636 2.085; H 3.781 0.511 1.848; H 2.910 1.906 1.167; H 2.503 -1.034 0.303; H 4.666 -0.063 -0.601; H 3.459 -0.313 -1.887; H 3.770 1.334 -1.233; C -0.971 -3.089 1.579; C -1.197 -1.602 1.394; C -1.471 -0.853 2.686; O 0.029 -1.055 0.793; H -0.136 -3.269 2.273; H -1.877 -3.552 1.999; H -0.748 -3.577 0.619; H -2.012 -1.426 0.674; H -0.639 -0.989 3.394; H -1.615 0.223 2.501; H -2.388 -1.241 3.155"}}], "run_times": ["ωB97X-D3(BJ) relaxations of a neutral species, with its vibrations, and its single points in four functionals and with spin–orbit coupling, and its ions at that structure, its Hartree–Fock orbitals and its dipole in small fields, in PySCF (34 atoms): 1,590 s on 16 vCPUs (AMD EPYC).", "search over the ions' shapes, conformers and spins, with the learned potential OrbMol-v2, 3 runs (11 to 34 atoms): 86 to 237 s each on 4 vCPUs (AMD EPYC).", "ωB97X-D3(BJ) relaxations of a cation, with its vibrations, and its single points in four functionals and with spin–orbit coupling, in PySCF (34 atoms): 3,943 s on 16 vCPUs (AMD EPYC).", "ωB97X-D3(BJ) relaxations of an anion, in PySCF (34 atoms): 1,404 s on 16 vCPUs (AMD EPYC).", "ωB97X-D3(BJ) relaxations of a neutral species, with its vibrations, and its single points in four functionals and with spin–orbit coupling, and its ions at that structure, its Hartree–Fock orbitals and its dipole in small fields, in PySCF (23 atoms): 1,469 s on 8 vCPUs (AMD EPYC).", "ωB97X-D3(BJ) relaxations of a cation, with its vibrations, and its single points in four functionals and with spin–orbit coupling, in PySCF (23 atoms): 1,005 s on 8 vCPUs (Intel Xeon).", "ωB97X-D3(BJ) relaxations of an anion, with its vibrations, and its single points in four functionals and with spin–orbit coupling, in PySCF (23 atoms): 1,188 s on 8 vCPUs (AMD EPYC).", "ωB97X-D3(BJ) relaxations of a neutral species, with its vibrations, and its single points in four functionals and with spin–orbit coupling, and its ions at that structure, its Hartree–Fock orbitals and its dipole in small fields, in PySCF (11 atoms): 657 s on 4 vCPUs (AMD EPYC).", "ωB97X-D3(BJ) relaxations of a cation, with its vibrations, and its single points in four functionals and with spin–orbit coupling, in PySCF (11 atoms): 291 s on 4 vCPUs (AMD EPYC).", "ωB97X-D3(BJ) relaxations of an anion, with its vibrations, and its single points in four functionals and with spin–orbit coupling, in PySCF (11 atoms): 451 s on 4 vCPUs (AMD EPYC)."]}